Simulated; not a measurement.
{"material": "Ni₃Ge on BeTe(110)", "family": "metallic compounds on III–V and II–VI semiconductors", "design": {"semiconductor": "BeTe", "face": "(110)", "contact": "Ni3Ge"}, "name": "Ni₃Ge on BeTe(110)", "semiconductor": "BeTe", "semiconductor_face": "(110)", "contact": "Ni3Ge", "contact_structure": "Cu₃Au type", "contact_space_group": "Pm-3m", "spin": "none, so any magnetic order is left out", "terminating_element": null, "segregated_element": null, "method": "Periodic cells of alternating semiconductor and contact, each with two interfaces and its own orientation of the contact, which takes the strain. The learned potential PET-MAD chose each cell's endings and arrangement. Our DFT code then relaxed all but the semiconductor's middle in r²SCAN (PAW, 480 eV). A barrier joins r²SCAN's Fermi level to the bulk's HSE06 band edges through the electrostatic potential in that middle, with spin–orbit coupling in the valence edge. It and the interface energy are means of the cell's two interfaces. The interface energy is against the bulk semiconductor and the strained contact, whose strain energy is the learned potential's, at the chemical potentials given, which are in the middle of any range that is left free, and against the pure element for any added atoms. That with no reservoir has each cell at the potentials that favour it least, of those that the two crystals allow. A relaxation has settled once its forces are under 0.12 eV/Å and the next step promises under 0.03 eV, or once they are under 0.35 eV/Å and two steps have gained under 0.03 eV.", "check_against_measurements": {"summary": "This method failed its comparison with measurements on such contacts. Against 47 published barriers of cleanly laid contacts on III–V crystals, nearly all pure metals and two on an antimony-covered face, it was 0.30 eV off (root mean square), and 0.19 eV too low on average. The difference between two contacts on one crystal was 0.22 eV off, which is worse than the 0.17 eV of predicting none, though the difference between two semiconductors under one metal did beat that. These compounds, the ordered alloys and interface energies are unchecked. So these values are this method's, and aren't known to be a real contact's.", "properties": {}}, "notes": ["with one cell, the barrier is that of the arrangement found, and another search could give a different one", "every interface is clean and at 0 K; the search lets the outer 3 to 4 Å of each crystal mix, which for a reactive metal can take up most or all of the contact, as that may be only 11 Å thick", "the search is short and can miss the lowest arrangement, and the barriers have no image lowering or band bending", "the k-mesh is shifted to leave out the zone's centre, so states at a band's very edge aren't sampled; a negative barrier means that the Fermi level lies in the band, and its size is rough", "VASP supplied the band edges' small steps from the k-mesh to the true extrema, and the spin–orbit shift", "the comparison with measurements above has no II–VI crystal; in a separate one, electron barriers on ZnS, ZnTe and CdTe were nearly 0.4 eV too low"], "electron_barrier_eV": 1.66, "hole_barrier_eV": 0.74, "hse06_band_gap_eV": 2.41, "interface_energy_J_per_m2": 1.52, "interface_energy_with_no_reservoir_J_per_m2": 1.77, "values_are": "means over the cells", "cells_without_a_result": 0, "barrier_standard_error_eV": 0.14, "barrier_standard_error_is": "from the 0.14 eV by which such a contact's cells usually scatter", "chemical_potentials_against_the_elements_eV": {"Be": -0.47, "Te": -0.47, "Ni": -0.16, "Ge": -0.49}, "cells": [{"contact_face": "(110)", "contact_strains_percent": [-1.9, -1.9], "area_angstrom2": 68.0, "formula": "Be41Ge25Ni65Te42", "electron_barrier_eV": 1.66, "hole_barrier_eV": 0.74, "interface_energy_J_per_m2": 1.52, "rough_electron_barriers_at_the_semiconductors_upper_and_lower_faces_from_the_field_in_its_middle_eV": [1.74, 1.58], "k_mesh": [4, 4, 1], "largest_force_eV_per_angstrom": 0.063, "relaxation_settled": true, "thickest_mixed_layer_angstrom": 1.4, "contact_atoms": 90, "contact_atoms_over_3.6_angstrom_from_the_semiconductors": 62, "structure_from_the_learned_potential": {"lattice_angstrom": [[4.002, 5.66, 0.0], [-8.005, 5.66, 0.0], [1.792, 1.517, 42.893]], "species": ["Ni", "Ni", "Ni", "Ni", "Ge", "Ge", "Ge", "Ge", "Ni", "Ni", "Ni", "Ni", "Ni", "Ni", "Ni", "Ni", "Ge", "Ge", "Ge", "Ge", "Ni", "Ni", "Ni", "Ni", "Be", "Te", "Be", "Be", "Te", "Te", "Te", "Te", "Be", "Te", "Be", "Be", "Be", "Be", "Be", "Te", "Te", "Te", "Te", "Te", "Te", "Be", "Be", "Be", "Te", "Te", "Te", "Be", "Be", "Be", "Te", "Te", "Te", "Be", "Be", "Be", "Te", "Te", "Te", "Be", "Be", "Be", "Te", "Te", "Te", "Be", "Be", "Be", "Te", "Te", "Te", "Be", "Be", "Be", "Te", "Te", "Te", "Be", "Be", "Be", "Te", "Te", "Te", "Be", "Be", "Be", "Be", "Be", "Te", "Te", "Be", "Te", "Be", "Be", "Te", "Be", "Te", "Te", "Te", "Te", "Te", "Ni", "Ni", "Ge", "Be", "Be", "Ni", "Ni", "Ni", "Ge", "Ge", "Ge", "Ge", "Ni", "Ni", "Ni", "Ni", "Ni", "Ni", "Ni", "Ni", "Ge", "Ge", "Ge", "Ni", "Ni", "Ge", "Ni", "Ni", "Ni", "Ni", "Ni", "Ni", "Ni", "Ni", "Ni", "Ni", "Ge", "Ge", "Ge", "Ge", "Ni", "Ni", "Ni", "Ni", "Ni", "Ni", "Ni", "Ni", "Ni", "Ni", "Ni", "Ni", "Ge", "Ge", "Ge", "Ge", "Ni", "Ni", "Ni", "Ni", "Ni", "Ni", "Ni", "Ni", "Ni", "Ni", "Ni", "Ni"], "cartesian_positions_angstrom": [[-0.836, 4.594, -16.619], [-2.862, 10.225, -16.615], [-4.841, 7.434, -16.58], [1.135, 7.4, -16.577], [1.154, 3.168, -16.581], [3.151, 6.0, -16.582], [-0.864, 8.815, -16.566], [-2.835, 6.01, -16.559], [-2.846, 3.848, -15.367], [-4.865, 5.323, -15.36], [-4.864, 9.552, -15.311], [-6.858, 6.7, -15.307], [-0.853, 2.442, -15.313], [1.166, 5.301, -15.29], [-2.87, 8.081, -15.166], [-0.841, 6.748, -15.143], [-0.881, 4.623, -14.216], [-2.808, 10.233, -14.181], [-4.89, 7.404, -14.06], [1.208, 7.39, -14.032], [1.152, 3.126, -13.998], [-0.81, 8.93, -13.982], [3.196, 6.033, -13.931], [-2.957, 5.876, -13.925], [-1.944, 7.46, -13.001], [-3.73, 4.394, -12.061], [-5.831, 8.455, -12.018], [-2.044, 2.632, -11.881], [-4.217, 10.228, -11.875], [0.008, 3.924, -11.767], [-1.974, 7.115, -10.251], [-5.929, 7.078, -10.005], [-3.95, 5.691, -9.981], [1.923, 7.022, -9.876], [-0.061, 5.648, -9.94], [-3.983, 11.444, -9.856], [-1.976, 8.466, -8.092], [-5.982, 8.499, -8.0], [-2.042, 2.844, -7.953], [-4.003, 4.259, -8.011], [-3.972, 9.894, -7.988], [-0.023, 4.214, -7.977], [-2.001, 7.075, -6.004], [-6.004, 7.075, -6.004], [-2.001, 1.415, -6.004], [-4.002, 5.66, -6.004], [-8.005, 5.66, -6.004], [0.0, 5.66, -6.004], [-4.002, 4.245, -4.002], [-4.002, 9.905, -4.002], [0.0, 4.245, -4.002], [-2.001, 8.49, -4.002], [-6.004, 8.49, -4.002], [-2.001, 2.83, -4.002], [-2.001, 7.075, -2.001], [-6.004, 7.075, -2.001], [-2.001, 1.415, -2.001], [-4.002, 5.66, -2.001], [-8.005, 5.66, -2.001], [0.0, 5.66, -2.001], [-4.002, 4.245, 0.0], [-4.002, 9.905, 0.0], [0.0, 4.245, 0.0], [-2.001, 8.49, 0.0], [-6.004, 8.49, 0.0], [-2.001, 2.83, 0.0], [-2.001, 7.075, 2.001], [-6.004, 7.075, 2.001], [-2.001, 1.415, 2.001], [-4.002, 5.66, 2.001], [-8.005, 5.66, 2.001], [0.0, 5.66, 2.001], [-4.002, 4.245, 4.002], [-4.002, 9.905, 4.002], [0.0, 4.245, 4.002], [-2.001, 8.49, 4.002], [-6.004, 8.49, 4.002], [-2.001, 2.83, 4.002], [-2.001, 7.075, 6.004], [-6.004, 7.075, 6.004], [-2.001, 1.415, 6.004], [-4.002, 5.66, 6.004], [-8.005, 5.66, 6.004], [0.0, 5.66, 6.004], [-0.005, 4.245, 8.012], [-4.003, 4.24, 8.009], [-4.001, 9.918, 8.028], [-5.997, 8.497, 7.981], [-2.01, 8.494, 7.991], [-2.006, 2.824, 8.005], [-0.019, 5.682, 10.006], [-3.992, 5.634, 10.029], [-5.991, 7.072, 9.964], [-2.018, 7.081, 9.989], [-4.003, 11.326, 10.065], [1.996, 7.06, 10.015], [-5.978, 8.625, 11.824], [-2.03, 8.627, 11.865], [-0.017, 4.253, 11.997], [-2.007, 2.83, 11.97], [-3.978, 4.232, 12.057], [-4.014, 10.007, 12.142], [-5.971, 7.078, 13.732], [-2.208, 7.336, 13.915], [-1.749, 1.591, 14.176], [-4.037, 5.595, 14.213], [-3.765, 11.219, 14.618], [-0.425, 4.995, 14.82], [-5.661, 4.881, 15.431], [-4.282, 7.202, 15.569], [-2.986, 8.912, 15.962], [-1.161, 3.192, 15.971], [1.006, 6.216, 16.041], [-3.154, 4.69, 16.139], [0.89, 1.901, 16.196], [2.941, 4.57, 16.221], [-1.012, 7.559, 16.374], [-7.033, 5.446, 17.228], [-1.089, 5.375, 17.33], [0.929, 3.994, 17.312], [-5.092, 8.17, 17.38], [-3.056, 2.619, 17.447], [-5.073, 3.998, 17.452], [-1.068, 1.156, 17.454], [-3.068, 6.822, 17.457], [-3.073, 8.945, 18.637], [0.934, 6.096, 18.661], [-1.047, 3.284, 18.672], [-3.066, 4.714, 18.679], [2.941, 4.684, 18.662], [-5.067, 6.099, 18.681], [0.944, 1.854, 18.686], [-1.046, 7.496, 18.769], [0.944, 3.98, 19.933], [-1.064, 5.374, 19.959], [-3.058, 6.812, 19.986], [-5.052, 8.231, 19.95], [-1.047, 1.137, 19.968], [-3.038, 2.576, 19.971], [-5.054, 3.974, 19.974], [-7.058, 5.374, 19.898], [0.945, 1.855, 21.221], [-3.059, 4.687, 21.238], [2.944, 4.685, 21.226], [-1.055, 7.516, 21.258], [-1.049, 3.266, 21.226], [-5.07, 6.103, 21.207], [0.941, 6.102, 21.208], [-3.058, 8.936, 21.217], [-5.059, 8.223, 22.49], [0.945, 3.98, 22.484], [-1.058, 5.392, 22.494], [-3.065, 6.808, 22.503], [-7.067, 5.397, 22.471], [-1.061, 1.147, 22.495], [-3.058, 2.565, 22.504], [-5.063, 3.984, 22.505], [-5.063, 6.1, 23.754], [-1.059, 3.269, 23.765], [-3.059, 8.932, 23.758], [0.944, 6.102, 23.751], [0.947, 1.856, 23.76], [-3.061, 4.685, 23.779], [2.943, 4.683, 23.763], [-1.057, 7.517, 23.779], [-3.057, 6.812, 25.029], [-5.058, 8.226, 25.036], [0.936, 3.975, 25.025], [-1.059, 5.391, 25.019], [-5.058, 3.97, 25.056], [-7.062, 5.388, 25.01], [-1.053, 1.15, 25.026], [-3.064, 2.568, 25.059]]}, "structure_relaxed_in_r2scan": {"lattice_angstrom": [[4.002, 5.66, 0.0], [-8.005, 5.66, 0.0], [1.804, 1.518, 42.934]], "species": ["Ni", "Ni", "Ni", "Ni", "Ge", "Ge", "Ge", "Ge", "Ni", "Ni", "Ni", "Ni", "Ni", "Ni", "Ni", "Ni", "Ge", "Ge", "Ge", "Ge", "Ni", "Ni", "Ni", "Ni", "Be", "Te", "Be", "Be", "Te", "Te", "Te", "Te", "Be", "Te", "Be", "Be", "Be", "Be", "Be", "Te", "Te", "Te", "Te", "Te", "Te", "Be", "Be", "Be", "Te", "Te", "Te", "Be", "Be", "Be", "Te", "Te", "Te", "Be", "Be", "Be", "Te", "Te", "Te", "Be", "Be", "Be", "Te", "Te", "Te", "Be", "Be", "Be", "Te", "Te", "Te", "Be", "Be", "Be", "Te", "Te", "Te", "Be", "Be", "Be", "Te", "Te", "Te", "Be", "Be", "Be", "Be", "Be", "Te", "Te", "Be", "Te", "Be", "Be", "Te", "Be", "Te", "Te", "Te", "Te", "Te", "Ni", "Ni", "Ge", "Be", "Be", "Ni", "Ni", "Ni", "Ge", "Ge", "Ge", "Ge", "Ni", "Ni", "Ni", "Ni", "Ni", "Ni", "Ni", "Ni", "Ge", "Ge", "Ge", "Ni", "Ni", "Ge", "Ni", "Ni", "Ni", "Ni", "Ni", "Ni", "Ni", "Ni", "Ni", "Ni", "Ge", "Ge", "Ge", "Ge", "Ni", "Ni", "Ni", "Ni", "Ni", "Ni", "Ni", "Ni", "Ni", "Ni", "Ni", "Ni", "Ge", "Ge", "Ge", "Ge", "Ni", "Ni", "Ni", "Ni", "Ni", "Ni", "Ni", "Ni", "Ni", "Ni", "Ni", "Ni"], "cartesian_positions_angstrom": [[-0.85, 4.6, -16.644], [-2.868, 10.218, -16.634], [-4.86, 7.456, -16.593], [1.131, 7.392, -16.598], [1.149, 3.167, -16.604], [3.136, 6.012, -16.616], [-0.865, 8.818, -16.6], [-2.848, 6.015, -16.586], [-2.839, 3.857, -15.397], [-4.876, 5.324, -15.398], [-4.859, 9.6, -15.312], [-6.883, 6.687, -15.324], [-0.85, 2.449, -15.348], [1.155, 5.28, -15.324], [-2.88, 8.088, -15.185], [-0.841, 6.742, -15.17], [-0.873, 4.619, -14.236], [-2.809, 10.237, -14.192], [-4.904, 7.406, -14.112], [1.22, 7.393, -14.079], [1.124, 3.08, -13.967], [-0.799, 8.924, -14.009], [3.191, 6.075, -13.857], [-2.97, 5.879, -13.935], [-1.924, 7.451, -13.046], [-3.738, 4.379, -12.081], [-5.853, 8.464, -11.986], [-2.014, 2.666, -11.857], [-4.234, 10.213, -11.868], [0.026, 3.949, -11.735], [-1.983, 7.113, -10.202], [-5.928, 7.058, -9.991], [-3.936, 5.683, -9.964], [1.932, 7.037, -9.862], [-0.059, 5.67, -9.915], [-3.993, 11.442, -9.846], [-1.978, 8.458, -8.081], [-5.98, 8.498, -8.002], [-2.035, 2.852, -7.947], [-4.004, 4.252, -8.004], [-3.972, 9.895, -7.985], [-0.014, 4.218, -7.972], [-2.001, 7.075, -6.004], [-6.004, 7.075, -6.004], [-2.001, 1.415, -6.004], [-4.002, 5.66, -6.004], [-8.005, 5.66, -6.004], [0.0, 5.66, -6.004], [-4.002, 4.245, -4.002], [-4.002, 9.905, -4.002], [0.0, 4.245, -4.002], [-2.001, 8.49, -4.002], [-6.004, 8.49, -4.002], [-2.001, 2.83, -4.002], [-2.001, 7.075, -2.001], [-6.004, 7.075, -2.001], [-2.001, 1.415, -2.001], [-4.002, 5.66, -2.001], [-8.005, 5.66, -2.001], [0.0, 5.66, -2.001], [-4.002, 4.245, 0.0], [-4.002, 9.905, 0.0], [0.0, 4.245, 0.0], [-2.001, 8.49, 0.0], [-6.004, 8.49, 0.0], [-2.001, 2.83, 0.0], [-2.001, 7.075, 2.001], [-6.004, 7.075, 2.001], [-2.001, 1.415, 2.001], [-4.002, 5.66, 2.001], [-8.005, 5.66, 2.001], [0.0, 5.66, 2.001], [-4.002, 4.245, 4.002], [-4.002, 9.905, 4.002], [0.0, 4.245, 4.002], [-2.001, 8.49, 4.002], [-6.004, 8.49, 4.002], [-2.001, 2.83, 4.002], [-2.001, 7.075, 6.004], [-6.004, 7.075, 6.004], [-2.001, 1.415, 6.004], [-4.002, 5.66, 6.004], [-8.005, 5.66, 6.004], [0.0, 5.66, 6.004], [-0.0, 4.245, 8.004], [-3.999, 4.241, 8.004], [-3.998, 9.916, 8.018], [-5.994, 8.499, 7.983], [-2.005, 8.496, 7.989], [-2.002, 2.828, 8.007], [-0.007, 5.684, 9.992], [-3.983, 5.64, 10.024], [-5.982, 7.068, 9.957], [-2.008, 7.083, 9.977], [-3.997, 11.326, 10.049], [2.006, 7.06, 10.005], [-5.968, 8.612, 11.824], [-2.023, 8.618, 11.853], [-0.01, 4.243, 11.974], [-1.996, 2.827, 11.958], [-3.969, 4.218, 12.031], [-4.002, 9.99, 12.103], [-5.936, 7.036, 13.741], [-2.188, 7.311, 13.9], [-1.74, 1.559, 14.168], [-3.99, 5.56, 14.175], [-3.737, 11.174, 14.578], [-0.354, 4.932, 14.836], [-5.646, 4.895, 15.439], [-4.21, 7.18, 15.546], [-2.997, 8.927, 15.972], [-1.195, 3.188, 15.964], [1.006, 6.216, 16.051], [-3.182, 4.703, 16.15], [0.871, 1.883, 16.179], [2.946, 4.604, 16.207], [-1.019, 7.558, 16.372], [-7.045, 5.45, 17.254], [-1.104, 5.376, 17.341], [0.935, 3.983, 17.306], [-5.096, 8.168, 17.351], [-3.07, 2.621, 17.465], [-5.088, 3.996, 17.46], [-1.07, 1.168, 17.465], [-3.064, 6.856, 17.458], [-3.091, 8.953, 18.639], [0.924, 6.098, 18.658], [-1.058, 3.291, 18.669], [-3.078, 4.733, 18.675], [2.926, 4.685, 18.66], [-5.073, 6.111, 18.666], [0.94, 1.874, 18.675], [-1.047, 7.499, 18.781], [0.934, 3.991, 19.935], [-1.069, 5.374, 19.961], [-3.063, 6.824, 19.986], [-5.061, 8.237, 19.946], [-1.051, 1.144, 19.977], [-3.036, 2.586, 19.982], [-5.066, 3.977, 19.974], [-7.062, 5.382, 19.885], [0.938, 1.863, 21.218], [-3.063, 4.691, 21.236], [2.938, 4.691, 21.228], [-1.059, 7.522, 21.266], [-1.052, 3.272, 21.24], [-5.073, 6.106, 21.203], [0.936, 6.109, 21.215], [-3.066, 8.944, 21.219], [-5.064, 8.219, 22.496], [0.948, 3.983, 22.488], [-1.064, 5.396, 22.503], [-3.069, 6.81, 22.508], [-7.068, 5.41, 22.473], [-1.064, 1.148, 22.503], [-3.062, 2.573, 22.515], [-5.066, 3.993, 22.516], [-5.065, 6.102, 23.763], [-1.06, 3.271, 23.772], [-3.058, 8.94, 23.757], [0.944, 6.104, 23.752], [0.946, 1.865, 23.773], [-3.065, 4.688, 23.792], [2.944, 4.677, 23.773], [-1.057, 7.522, 23.792], [-3.057, 6.826, 25.042], [-5.057, 8.225, 25.056], [0.938, 3.986, 25.036], [-1.062, 5.394, 25.035], [-5.062, 3.968, 25.077], [-7.062, 5.395, 25.027], [-1.052, 1.145, 25.029], [-3.064, 2.571, 25.078]]}}], "notes_on_the_results": {"notes": ["the search could add or remove atoms at the chemical potentials given, as if from a reservoir, and the interface energy includes what that gained; had the two crystals been their only source, with pure elements left over, the same cells would give 1.77 J/m², or less if those elements reacted in turn"]}, "run_times": ["structure search with the learned potential PET-MAD (173 atoms): 1,159 s on 16 vCPUs (AMD EPYC).", "r²SCAN relaxation in our DFT code (173 atoms): 296 s on 16 vCPUs (Intel Xeon).", "r²SCAN single point in our DFT code (173 atoms): 972 s on 60 vCPUs (Intel Xeon)."]}